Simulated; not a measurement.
{"formula": "FrCoPO4", "space_group": "Pna2_1", "property": "orbital make-up of the electronic states", "method": {"name": "r²SCAN+U (U = 2.3 eV on Co), with Löwdin's projections of the states", "program": "our DFT code", "known_error": "In our tests on eleven compounds of Cr to Ni, VASP's U, which acts on other orbitals than our DFT code's, gave the d states 1 to 9 points more of the valence edge, in one made the lowest empty state another band's, and moved the d states' centre up by up to 0.4 eV and the anion's p down by up to 0.6 in the five where those were compared, while another choice of orbitals often changes a share by 10 to 60% of itself."}, "notes": ["Our DFT code projects the states on free atoms' orbitals, made orthogonal by Löwdin's method, and our own script averages over energy, so counts and shares are approximate.", "A shell's centre is the mean energy of the middle 80% of its filled states, over all its element's atoms, and its marks are the means around their 10% and 90% points. Its count includes its share of the bonds, so a formally empty shell has one too.", "What a shell has below the lowest energy that is counted, as in the 2s bands of N, O and F, is left out, so its count can be short.", "Energies are from the valence-band top, and states are counted down to −12 eV. A shell may have gaps between its marks, so its centre is a mean and needn't be a level. Weight in a distant band can pull a mark far out, and the centre too.", "The U lowers the filled states of the shell that it acts on and raises the empty ones, so these figures depend on its size.", "The shares of the highest filled and the lowest empty state are means over any states that are degenerate with them. Those within 0.3 eV can differ, since a flatter band nearby can outweigh that state.", "The rest of the states lies in shells that aren't named, such as most elements' outer s, or in no orbital, as between the atoms. At the lowest empty state it is so large that the named shells are a poor description. Most metals' empty p shells aren't projected on, so their neighbours' counts and shares take in part of that weight.", "The values leave out spin–orbit coupling.", "The remaining notes are on the crystal's structure and ground state.", "Nearly all the compounds of Fr from which the hull is built are copies of like elements' compounds, so a missing competing phase is likelier than usual.", "In our tests on oxides, the gap in r²SCAN with a U missed measured ones by 0.5 eV on average, and was about as often too wide as too narrow.", "r²SCAN+U can choose the wrong magnetic order, or give one to a crystal that really has none."], "caution": "The crystal's structure or ground state is in some doubt; see the notes after the results.", "structure": {"cell": {"a": 9.535, "b": 9.413, "c": 5.469}, "sites": [["Fr", "4a", 0.0034, 0.2001, 0], ["Co", "4a", 0.1708, 0.5838, 0.0065], ["P", "4a", 0.1911, 0.4108, 0.5068], ["O", "4a", 0.0318, 0.3907, 0.5106], ["O", "4a", 0.2383, 0.7735, 0.0957], ["O", "4a", 0.235, 0.5336, 0.6782], ["O", "4a", 0.2416, 0.4456, 0.2449]], "relaxed_in": "r²SCAN+U (U = 2.3 eV on Co)", "starting_structure": "a guess, made by putting other elements into another crystal's structure, with its cell estimated from like compounds, by learned potentials and a fit to DFT's volumes"}, "values": {"filled_shells": {"Co 3d": {"electrons_per_atom": 7.2, "centre_eV": -2.5, "lower_mark_eV": -5.5, "upper_mark_eV": -0.2}, "P 3p": {"electrons_per_atom": 1.1, "centre_eV": -5.69, "lower_mark_eV": -6.7, "upper_mark_eV": -2.8}, "O 2p": {"electrons_per_atom": 5.2, "centre_eV": -3.43, "lower_mark_eV": -7.0, "upper_mark_eV": -0.9}}, "shares_within_0.3_eV_of_the_valence_band_top_percent": {"Co 3d": 61, "O 2p": 37, "the rest": 2}, "shares_within_0.3_eV_of_the_conduction_band_bottom_percent": {"Co 3d": 83, "O 2p": 6, "P 3p": 1, "the rest": 10}, "shares_of_the_highest_filled_state_percent": {"Co 3d": 58, "O 2p": 41, "the rest": 1}, "shares_of_the_lowest_empty_state_percent": {"Co 3d": 5, "O 2p": 1, "the rest": 94}}, "ground_state": {"method": "r²SCAN+U", "program": "our DFT code", "energy_above_hull_meV_per_atom": 0, "magnetic_order": "antiferromagnetic"}, "notes_on_the_results": {"notes": ["The remaining notes are on the crystal's structure and ground state.", "The electrons with a U may settle in several states, and this is the lowest that a search found in this cell."]}, "run_times": {"this_property": ["Our DFT code, r²SCAN+U single point with density of states (28 atoms, 45 k-points, 360-point k-mesh for the density of states, spin-polarised): 29 min on 16 vCPUs (Intel Xeon)."]}}